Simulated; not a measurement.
{"formula": "PdSb3Se6", "space_group": "P2_1/m", "property": "orbital make-up of the electronic states", "method": {"name": "r²SCAN+rVV10, with Löwdin's projections of the states", "program": "our DFT code", "known_error": "In our tests on 61 crystals, our DFT code and VASP agreed within 0.05 eV on a centre and 1 point on a share nine times in ten, but another choice of orbitals often changes a share by 10 to 60% of itself, and typically moves a centre by 0.1 eV, or by 0.3 for an early metal's d and 0.7 for a metal's p."}, "notes": ["Our DFT code projects the states on free atoms' orbitals, made orthogonal by Löwdin's method, and our own script averages over energy, so counts and shares are approximate.", "A shell's centre is the mean energy of the middle 80% of its filled states, over all its element's atoms, and its marks are the means around their 10% and 90% points. Its count includes its share of the bonds, so a formally empty shell has one too.", "Energies are from the Fermi level, and states are counted down to −12 eV, or −17 for Sb 5s, Sb 5p and Se 4p. A shell may have gaps between its marks, so its centre is a mean and needn't be a level. Weight in a distant band can pull a mark far out, and the centre too.", "Densities of states are of both spins, and are converged to about 5%, except beside narrow peaks and in dips. Those at the Fermi level are averaged over about 0.1 eV, so beside a steep edge they take in its tail.", "The rest of the states lies in shells that aren't named, such as most elements' outer s, or in no orbital, as between the atoms. Most metals' empty p shells aren't projected on, so their neighbours' counts and shares take in part of that weight.", "These states are calculated without spin–orbit coupling, which would split Sb 5p and Se 4p."], "caution": "The crystal's structure or ground state is in some doubt; see the notes after the results.", "structure": {"cell": {"a": 9.79, "b": 3.852, "c": 15.046, "beta": 109.73}, "sites": [["Pd", "2e", 0.0619, 0.25, 0.1105], ["Sb", "2e", 0.1008, 0.25, 0.6435], ["Sb", "2e", 0.3258, 0.25, 0.4147], ["Sb", "2e", 0.6433, 0.25, 0.9398], ["Se", "2e", 0.1107, 0.25, 0.95], ["Se", "2e", 0.4722, 0.25, 0.5975], ["Se", "2e", 0.5436, 0.25, 0.1355], ["Se", "2e", 0.7682, 0.25, 0.8089], ["Se", "2e", 0.8409, 0.25, 0.5185], ["Se", "2e", 0.9407, 0.25, 0.2469]], "relaxed_in": "r²SCAN+rVV10", "starting_structure": "a calculated one from the Alexandria database"}, "values": {"filled_shells": {"Pd 4d": {"electrons_per_atom": 8.9, "centre_eV": -3.7, "lower_mark_eV": -5.4, "upper_mark_eV": -1.9}, "Sb 5s": {"electrons_per_atom": 1.9, "centre_eV": -9.12, "lower_mark_eV": -13.7, "upper_mark_eV": -2.4}, "Sb 5p": {"electrons_per_atom": 2.6, "centre_eV": null, "lower_mark_eV": null, "upper_mark_eV": -1.9}, "Se 4p": {"electrons_per_atom": 4.4, "centre_eV": -3.35, "lower_mark_eV": -6.5, "upper_mark_eV": -1.3}}, "states_at_the_fermi_level_per_eV_per_atom": 0.23, "mean_states_per_eV_per_atom_in_ranges_from_the_fermi_level": {"−1.5 to 0 eV": 0.36, "−0.3 to 0 eV": 0.17, "0 to 0.3 eV": 0.48, "0 to 1.5 eV": 0.31}, "shares_at_the_fermi_level_percent": {"Se 4p": 53, "Pd 4d": 24, "Sb 5p": 15, "Sb 5s": 2, "the rest": 6}, "states_at_the_fermi_level_per_eV_per_atom_of_its_element": {"Pd 4d": 0.56, "Sb 5s": 0.015, "Sb 5p": 0.11, "Se 4p": 0.2}}, "ground_state": {"method": "r²SCAN+rVV10", "program": "our DFT code", "energy_above_hull_meV_per_atom": 61, "magnetic_order": "none"}, "notes_on_the_results": {"notes": ["Part of Sb 5p lies far down, among the s bands, which pull its lower mark down to −11.6 eV, and can pull its centre too, which comes out at −4.57 eV, so neither is given as a value.", "Within 1.5 eV of the Fermi level the density of states, per eV and atom and averaged over about 0.1 eV, is highest (0.83) at −1.35 eV. Within 1.5 eV of the Fermi level it is lowest (0.091) at −0.65 eV.", "The remaining notes are on the crystal's structure and ground state.", "The crystal's relaxation moved far from the starting structure."]}, "run_times": {"this_property": ["Our DFT code, r²SCAN+rVV10 single point with density of states (20 atoms, 108 k-points, 595-point k-mesh for the density of states): 2.2 min on 16 vCPUs (AMD EPYC)."]}}